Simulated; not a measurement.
{"formula": "Ca2Ag3Ga4Al", "space_group": "P-4m2", "property": "relaxed structure and formation energy", "method": {"name": "r²SCAN", "program": "dft", "known_error": "On alloys and other crystals with few anions or none in our tests, it missed measured formation enthalpies by 0.05 eV per atom and volumes by 1.5% on average. Its competing phases and elements may have used any of our builds. Put on one zero, their energies agreed within 0.13 meV per atom in nine of ten, but about one magnetic run in fifty ended in another state."}, "notes": ["A learned potential took the relaxation's first steps, and DFT finished it. No distortion of lower symmetry was looked for, except any that an order of spins or orbitals brings, so the crystal may be unstable against one.", "The hull is built from a list of measured and predicted phases of these elements, in the same method. Most of those were relaxed by a learned potential and then loosely by DFT, which in a few left the potential's cell as it was.", "In our tests the cohesive energies of 22 transition metals missed by 0.4 eV per atom on average, and a compound carries its elements' errors in proportion.", "The states at the Fermi level are averaged over about 0.1 eV.", "A label such as Ag1 counts that element's sites, in the structure's order.", "The formation energy is relative to fcc Ca, fcc Ag, α-Ga and fcc Al.", "Our list of phases has no other structure of this formula, so none was compared."], "structure": {"cell": {"a": 4.203, "c": 11.468}, "sites": [["Ca", "2g", 0, 0.5, 0.2471], ["Ag", "1a", 0, 0, 0], ["Ag", "2g", 0, 0.5, 0.6405], ["Ga", "1c", 0.5, 0.5, 0.5], ["Ga", "1d", 0, 0, 0.5], ["Ga", "2g", 0, 0.5, 0.8622], ["Al", "1b", 0.5, 0.5, 0]], "relaxed_in": "r²SCAN", "before_relaxation": {"source": "a calculated one from the Alexandria database", "space_group": "P-4m2", "cell": {"a": 4.228, "c": 11.656}, "sites": [["Ca", "2g", 0, 0.5, 0.2451], ["Ag", "1a", 0, 0, 0], ["Ag", "2g", 0, 0.5, 0.6424], ["Ga", "1c", 0.5, 0.5, 0.5], ["Ga", "1d", 0, 0, 0.5], ["Ga", "2g", 0, 0.5, 0.8622], ["Al", "1b", 0.5, 0.5, 0]]}}, "values": {"formation_energy_eV_per_atom": -0.329, "energy_above_hull_meV_per_atom": 61, "cohesive_energy_eV_per_atom": 3.1, "band_gap_eV": 0.0, "states_at_fermi_level_per_eV_per_atom": 0.41, "unenhanced_sommerfeld_coefficient_mJ_per_K2_per_mol_of_atoms": 0.97, "density_g_per_cm3": 5.82, "volume_Å3_per_atom": 20.25, "magnetic_order": "none", "dimensions_of_bonding": 3, "is_polar": false, "nearest_neighbours_Å": {"Ag–Ga": 2.54, "Ga–Al": 2.63, "Ca–Ga": 3.23}, "neighbours": {"Ca": "8 Ga (4 at 3.23 and 4 at 3.58 Å), 6 Ag (4 at 3.24 and 2 at 3.53 Å) and 2 Al at 3.53 Å", "Ag1": "4 Ga at 2.63 Å, 4 Al at 2.97 Å and 4 Ca at 3.53 Å [distorted cuboctahedron]", "Ag2": "5 Ga (1 at 2.54 and 4 at 2.65 Å) and 4 Ca at 3.24 Å", "Ga1 and Ga2": "4 Ag at 2.65 Å, 4 Ga at 2.97 Å and 4 Ca at 3.58 Å [distorted cuboctahedron]", "Ga3": "3 Ag (1 at 2.54 and 2 at 2.63 Å), 2 Al at 2.63 Å and 4 Ca at 3.23 Å", "Al": "4 Ga at 2.63 Å, 4 Ag at 2.97 Å and 4 Ca at 3.53 Å [distorted cuboctahedron]"}, "lowest_mixture_of_other_formulas": [{"formula": "CaGa2", "space_group": "P6_3/mmc", "share_of_atoms": 0.36, "formation_energy_eV_per_atom": -0.601, "structure_is_from": "the Materials Project"}, {"formula": "Ca3Ag3Ga8", "space_group": "Immm", "share_of_atoms": 0.28, "formation_energy_eV_per_atom": -0.429, "structure_is_from": "OQMD"}, {"formula": "CaAg8Al4", "space_group": "I4/mmm", "share_of_atoms": 0.26, "formation_energy_eV_per_atom": -0.183, "structure_is_from": "OQMD"}, {"formula": "Ag4Al", "space_group": "P2_13", "share_of_atoms": 0.1, "formation_energy_eV_per_atom": -0.062, "structure_is_by_analogy": true}], "energy_above_that_mixture_meV_per_atom": 61}, "notes_on_the_results": {"notes": ["No lower state came from starting with parallel spins."]}, "run_times": {"relaxation_and_ground_state": ["The learned potential PET-MAD, first guess at the structure, which DFT may not use (10 atoms): 11 s on 4 vCPUs (AMD EPYC).", "r²SCAN single point, 5 runs (10 atoms): from 12 s (144 k-points, light settings) to 28 s (432 k-points) on 4 vCPUs (AMD EPYC), summing to 88 s.", "r²SCAN relaxation, 2 runs (10 atoms): 18 s (432 k-points, 5 steps) and 20 s (196 k-points, 7 steps) on 16 vCPUs (AMD EPYC).", "r²SCAN single point with band energies (10 atoms, 256 k-points, bands at 121 k-points): 16 s on 16 vCPUs (AMD EPYC).", "Together these used 21 vCPU-minutes."]}}